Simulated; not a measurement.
{"formula": "C15H11NS", "space_group": "Cmc2_1", "property": "electric field gradients and quadrupole couplings", "method": {"name": "r²SCAN+rVV10", "program": "dft", "known_error": "In our tests on 74 crystals, 83 quadrupole couplings of various elements lay typically 10% from the measured ones, and within 25% four times in five, though small ones can be far off."}, "notes": ["The gradients are for atoms at rest. Vzz is the tensor's principal value of largest size. A coupling is the size of eQVzz/h, for the isotope's tabulated quadrupole moment Q (Stone, IAEA, INDC(NDS)-0833, 2021). A site's number counts its element's sites in the structure's order.", "Our tests had no ²H, and no ¹⁴N in a molecule. Where water or a CH₃, NH₃ or NH₄ group turns, a measured coupling is an average, and can be far smaller.", "The remaining notes are on the crystal's structure and ground state.", "In a crystal of molecules, the gap in r²SCAN+rVV10 was typically 35 to 45% narrower than by G₀W₀ in our tests."], "caution": "Some of these results are doubtful; see the notes after them.", "structure": {"cell": {"a": 14.487, "b": 10.487, "c": 7.268}, "sites": [["C", "4a", 0, 0.0337, -0.0014], ["C", "4a", 0, 0.0814, 0.5], ["C", "4a", 0, 0.1719, 0.9932], ["C", "8b", 0.085, 0.2762, 0.5036], ["C", "8b", 0.0931, 0.3983, 0.4275], ["C", "8b", 0.1611, 0.2201, 0.588], ["C", "8b", 0.1776, 0.4616, 0.4342], ["C", "8b", 0.2459, 0.2823, 0.5896], ["C", "8b", 0.2543, 0.4026, 0.5114], ["H", "4a", 0, 0.2142, 0.1306], ["H", "8b", 0.0606, 0.208, 0.9199], ["H", "8b", 0.1535, 0.127, 0.6506], ["H", "8b", 0.1832, 0.4438, 0.8748], ["H", "8b", 0.1797, 0.0488, 0.0106], ["H", "8b", 0.1954, 0.2637, 0.1539], ["N", "4a", 0, 0.2097, 0.4912], ["S", "4a", 0, 0.4692, 0.3111]], "relaxed_in": "r²SCAN+rVV10", "starting_structure": "a measured one from the Crystallography Open Database"}, "values": {"sites": {"C1": {"Vzz_1e21_V_per_m2": 2.28, "asymmetry": 0.38}, "C2": {"Vzz_1e21_V_per_m2": -0.37, "asymmetry": 0.83}, "C3": {"Vzz_1e21_V_per_m2": 1.47, "asymmetry": 0.12}, "C4": {"Vzz_1e21_V_per_m2": -2.66, "asymmetry": 0.32}, "C5": {"Vzz_1e21_V_per_m2": -2.18, "asymmetry": 0.25}, "C6": {"Vzz_1e21_V_per_m2": 2.35, "asymmetry": 0.33}, "C7": {"Vzz_1e21_V_per_m2": 2.58, "asymmetry": 0.28}, "C8": {"Vzz_1e21_V_per_m2": 2.89, "asymmetry": 0.11}, "C9": {"Vzz_1e21_V_per_m2": 2.7, "asymmetry": 0.09}, "H1": {"Vzz_1e21_V_per_m2": 2.76, "asymmetry": 0.02, "isotope": "2H", "quadrupole_coupling_size_MHz": 0.19, "highest_NQR_line_MHz": 0.144}, "H2": {"Vzz_1e21_V_per_m2": 2.75, "asymmetry": 0.03, "isotope": "2H", "quadrupole_coupling_size_MHz": 0.19, "highest_NQR_line_MHz": 0.144}, "H3": {"Vzz_1e21_V_per_m2": 2.87, "asymmetry": 0.06, "isotope": "2H", "quadrupole_coupling_size_MHz": 0.198, "highest_NQR_line_MHz": 0.152}, "H4": {"Vzz_1e21_V_per_m2": 2.83, "asymmetry": 0.07, "isotope": "2H", "quadrupole_coupling_size_MHz": 0.196, "highest_NQR_line_MHz": 0.15}, "H5": {"Vzz_1e21_V_per_m2": 2.86, "asymmetry": 0.06, "isotope": "2H", "quadrupole_coupling_size_MHz": 0.198, "highest_NQR_line_MHz": 0.151}, "H6": {"Vzz_1e21_V_per_m2": 2.87, "asymmetry": 0.06, "isotope": "2H", "quadrupole_coupling_size_MHz": 0.198, "highest_NQR_line_MHz": 0.152}, "N": {"Vzz_1e21_V_per_m2": -11.0, "asymmetry": 0.12, "Vzz_axis": "along c", "isotope": "14N", "quadrupole_coupling_size_MHz": 5.42, "highest_NQR_line_MHz": 4.22}, "S": {"Vzz_1e21_V_per_m2": -23.4, "asymmetry": 0.73, "isotope": "33S", "quadrupole_coupling_size_MHz": 39.3, "highest_NQR_line_MHz": 21.3}}}, "ground_state": {"method": "r²SCAN+rVV10", "program": "dft", "energy_above_hull_meV_per_atom": 261, "magnetic_order": "none"}, "notes_on_the_results": {"notes": ["Among the atoms of N, Vzz lies along 2 different directions.", "By Löwdin's projections, N's p orbital along the axis of Vzz holds 1.62 electrons, and the two across it 1.17 each on average. These counts move charge from anions to cations, so they compare only between sites with like neighbours, and to about 0.03 electron. In our tests such counts followed large changes of a gradient, but not always those of about 10%.", "Where the asymmetry is near 1, Vzz's sign and axis say little."]}, "run_times": {"this_property": ["r²SCAN+rVV10 single point with electric field gradients (56 atoms, 72 k-points): 15 s on 16 vCPUs (AMD EPYC).", "r²SCAN+rVV10 single point (56 atoms, 72 k-points): 27 s on 16 vCPUs (AMD EPYC).", "Together these used 11 vCPU-minutes."]}}